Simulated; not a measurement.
{"formula": "MgZn2N2", "space_group": "P-3m1", "property": "point defect", "of": {"defect": "O on N's site"}, "method": {"name": "r²SCAN supercell at one k-point, searched from several starting structures in PBEsol, relaxed in VASP, given its energies by single points in our DFT code, corrected for its size, and set against HSE06's band edges", "program": "VASP 6.6.1 for the supercells' structures, with our DFT code for their energies, our DFT code for the band edges and the permittivity, and pydefect 0.10.1 for the correction", "known_error": "Twenty donors' levels were 0.15 eV from measured ones on average, but the seven deeper than 0.1 eV were 0.4 off and the worst 1.4; formation energies were 0.5 eV off for Schottky and Frenkel pairs, nearly all in halides, and a like calculation of neutral oxygen vacancies was 0.8 eV off. All those tests but the oxygen vacancies' had VASP's energies for the supercells, and not our DFT code's. The cells weren't relaxed again in our DFT code, which would usually change the energies only slightly."}, "notes": ["Charges from +1 to −1 were calculated, in a supercell of 90 atoms whose images lie 9.9 Å apart. There, at one mean-value k-point, away from Γ, VASP relaxed eleven defect structures with PBEsol, and then, with r²SCAN, the best at each charge that the defect held. A relaxation stops, often at its first step in the second functional, once it is predicted to gain under 4 meV more in the first or 8 meV in the second, and that gain is counted. One that runs out of steps may have up to 50 meV left. The size correction (after Kumagai and Oba) uses a static permittivity of 18 to 59 by axis.", "Only the nearest neighbours are listed, so longer bonds may be left out."], "caution": "Some of these results are doubtful; see the notes after them.", "values": {"host_band_gap_eV": 1.45, "stable_charges": [1, 0], "further_charges_may_be_stable": true, "transition_levels": [{"charges": "+1/0", "above_valence_band_eV": null, "below_conduction_band_eV": null}], "formation_energy_with_fermi_level_at_valence_band_top_eV": {"+1": 0.15, "0": null}, "formation_energy_with_fermi_level_in_mid_gap_eV": 0.88, "growth_for_these_energies": {"chemical_potentials_from_elements_at_0_K_eV": {"O": -4.32, "N": -0.07}, "in_equilibrium_with": ["the phases into which the crystal would decompose, in its place", "elemental Zn", "solid Zn₃N₂ from the Materials Project", "solid Mg₃Zn₃N₄ from our own calculations", "solid MgO from the Materials Project"]}}, "structure": {"cell": {"a": 3.309, "c": 5.73}, "sites": [["Mg", "1a", 0, 0, 0], ["Zn", "2d", "1/3", "2/3", 0.3476], ["N", "2d", "1/3", "2/3", 0.7665]], "relaxed_in": "r²SCAN", "starting_structure": "a calculated one from the Alexandria database"}, "ground_state": {"method": "r²SCAN", "program": "our DFT code", "energy_above_hull_meV_per_atom": 30, "magnetic_order": "none"}, "notes_on_the_results": {"notes": ["Aligned by the mean electrostatic potential, HSE06's valence-band top lies 0.64 eV below r²SCAN's, and its conduction-band bottom 0.10 eV above r²SCAN's, whose gap is 0.71 eV with the supercell's settings. Unless it is said below, a deep level stays put while those edges move, so its depth changes by that edge's shift.", "The formation energies and levels are from single points in our DFT code with r²SCAN, at the same k-point, on the structures that VASP relaxed: the perfect cell's and the defect's at charges of +1 and −1. The elements' energies are our DFT code's too, as the chemical potentials are. The structures, the spins, the orbitals that decide which states count and the band masses are VASP's. So are r²SCAN's own gap and band edges above.", "The level (+1/0) isn't settled: at a charge of 0, not every starting structure settled in the search for a distortion that traps its electron. It isn't known whether the defect can turn negative.", "At a charge of +1, it has 3 Zn at 2.15 Å and 3 Mg at 2.28 Å, where N had 4 Zn at 2.02 to 2.40 Å and 3 Mg at 2.33 Å (of which 1 Zn is now 2.73 Å away).", "By these energies the crystal can't form from N₂ at 1000 K and 1 bar (−1.03 eV for N), so, of the growths that its competing phases allow, the one that needs the least of that gas is taken, whether or not it is the best. These energies put the crystal 30 meV per atom above its competing phases of other formulas, so it is taken as level with them, which narrows the chemical potentials' range or fixes them.", "These further numbers aren't settled. With a calculated band mass of 0.13 free-electron masses, a hydrogen-like model would bind the electron at a charge of 0 by under 0.01 eV.", "These numbers aren't settled, and are only for information. With the Fermi level at the valence-band top, the formation energy came out at 1.60 eV or less at a charge of 0. A bound isn't a run's energy, but that of the next charge with a weakly bound carrier added.", "With the Fermi level at the valence-band top, the formation energy is 3.87 eV at a charge of −1. By these runs that charge is never stable, and in a larger cell the defect may not keep it.", "The remaining notes are on the crystal's structure and ground state.", "At its size, the gap in r²SCAN is typically 20 to 40% too narrow, by our tests, and can be under half the real one."]}, "run_times": {"this_property": ["Our DFT code, r²SCAN single point (5 atoms, 196 k-points): 4 s on 4 vCPUs (AMD EPYC).", "Our DFT code, HSE06 single point (5 atoms, 320 k-points): 12 s on 16 vCPUs (AMD EPYC).", "Our DFT code, r²SCAN single point with band energies (5 atoms, 375 k-points, bands at 4 k-points): 5 s on 4 vCPUs (AMD EPYC).", "Our DFT code, r²SCAN DFPT Γ-point phonons, permittivity and Born charges with their ground state (5 atoms, 847 k-points, further k-points of its own for the field's response): 34 s on 4 vCPUs (Intel Xeon 6975P-C).", "pydefect, finite-size charge corrections, 10 runs: 2 to 3 s each on 4 vCPUs (AMD EPYC), summing to 22 s.", "Our DFT code, r²SCAN single point, 3 runs (90 atoms, 1 k-point): from 47 s to 60 s (both of those: charged cell) on 4 vCPUs (Intel Xeon), summing to 2.6 min.", "Its runs, timed or not, include those on the perfect crystal, and any on an element, but not those behind its hull of competing phases."]}}